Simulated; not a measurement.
{"formula": "RhSi", "space_group": "P2_1/c", "property": "relaxed structure and ground state", "method": {"name": "LAK", "program": "VASP 6.6.1", "in_general": "The crystal is relaxed with density functional theory in VASP, a plane-wave PAW code, using LAK, a meta-GGA functional, with spin. DFT starts from a learned potential's guess (PET-MAD or PET-OMat) where that lies near the starting structure, and from the starting structure too where the guess goes far. A few collinear magnetic orders are tried wherever a moment survives, and the relaxation keeps the starting symmetry unless such an order lowers it. All this is at 0 K, for perfectly ordered crystals, without zero-point energy, spin–orbit coupling, a Hubbard U or long-range dispersion forces. VASP gives the energies, forces and stresses, and our own optimiser moves the atoms and the cell, with the stress corrected for the finite cutoff."}, "values": {"volume_Å3_per_atom": 13.5, "density_g_per_cm3": 8.06, "formation_energy_eV_per_atom": -0.735, "band_gap_eV": 0.0, "magnetic_order": "none"}, "structure": {"cell": {"a": 4.6, "b": 4.603, "c": 5.616, "beta": 114.78}, "sites": [["Rh", "4e", 0.2008, 0.1416, 0.3786], ["Si", "4e", 0.2849, 0.6441, 0.5534]], "relaxed_in": "LAK", "starting_structure": "a measured one from the Crystallography Open Database", "before_relaxation": {"space_group": "P2_1/c", "cell": {"a": 4.588, "b": 4.568, "c": 5.535, "beta": 115.92}, "sites": [["Rh", "4e", 0.1994, 0.1499, 0.3994], ["Si", "4e", 0.303, 0.638, 0.606]]}}, "measured": ["Measured at an unlisted temperature: a = 4.588 Å, b = 4.568 Å, c = 5.535 Å and β = 115.92° (Schellenberg et al., Journal of the Less-Common Metals 109, 261, 1985; COD 1540903). The relaxed volume is 3.5% larger. In the measured cell, the relaxed fractional coordinates put every atom within 0.27 Å of its measured place."], "notes_on_the_results": {"notes": ["Relaxed RhSi: space group P2_1/c, 8 atoms in the primitive cell, 13.50 Å³ per atom, 8.06 g/cm³", "Neighbours: Rh has 7 Si (6 at 2.41 to 2.61 and 1 at 3.07 Å) and 6 Rh at 2.83 to 3.01 Å. Si has 7 Rh (6 at 2.41 to 2.61 and 1 at 3.07 Å) and 2 Si at 2.65 and 2.77 Å [2 more Si at 2.97 Å].", "DFT ends in this structure both from the starting structure and from a learned potential's guess.", "Formation energy: −0.735 eV per atom, from fcc Rh (space group Fm-3m) and Si (space group Fd-3m).", "Magnetism: no moments. No lower state came from starting with parallel spins.", "Band gap (LAK): none, as the valence and conduction bands overlap, by at least 0.41 eV. The density of states at the Fermi level, averaged over about 0.1 eV, is 0.08 per eV per atom."]}, "run_times": {"this_calculation": ["VASP, LAK single point, 4 runs (8 atoms, light settings): from 92 s (48 k-points, spin-polarised) to 4.5 min (252 k-points, spin-polarised) on 4 vCPUs (AMD EPYC), summing to 9.5 min.", "VASP, LAK single point (8 atoms, 420 k-points): 2.5 min on 16 vCPUs (AMD EPYC).", "The learned potential PET-OMat, finite-difference Hessian to precondition DFT's relaxation, 3 runs (8 atoms): 10 to 14 s each on 4 vCPUs (AMD EPYC), summing to 37 s.", "VASP, LAK relaxation, 2 runs (8 atoms): 2.3 min (72 k-points, 3 steps) and 4.0 min (192 k-points, 4 steps) on 16 vCPUs (AMD EPYC).", "VASP, LAK relaxation (8 atoms, 48 k-points, 8 steps): 7.5 min on 4 vCPUs (AMD EPYC).", "VASP, LAK single point with band energies (8 atoms, 420 k-points, bands at 1,325 k-points): 16 min on 16 vCPUs (AMD EPYC).", "Together these used 7.8 vCPU-hours."]}}